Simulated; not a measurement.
{"formula": "Rb2KFeF6", "space_group": "Fm-3m", "property": "effective masses", "method": {"name": "r²SCAN+U without spin–orbit coupling or phonons, as the bare bands' conductivity masses, averaged over each edge's carriers at 300 K", "program": "The DFT code and BoltzTraP2 26.3.1"}, "notes": ["The distance to the next band is the least at one k-point, among the states within 0.1 eV of the edge.", "A density-of-states mass is that of one band with both spins which would hold as many carriers.", "The moments are held in their order, which a real crystal may have lost at 300 K. Another order, even of nearly the same energy, can halve or double a heavy mass.", "These masses can depend strongly on the U, and with the same U two codes differed by a quarter in one of our tests. Real carriers in such a crystal may hop as small polarons, which are left out.", "The remaining notes are on the crystal's structure and ground state.", "In our tests on five chlorides and bromides, the gap in r²SCAN with a U was up to 1.5 eV too narrow. We have tested no fluoride, whose gap may be several eV too narrow.", "r²SCAN+U can choose the wrong magnetic order, or give one to a crystal that really has none."], "caution": "Some of these results are doubtful; see the notes after them.", "values": {"electron_mass_mₑ": 44, "electron_density_of_states_mass_mₑ": 27, "effective_density_of_conduction_states_at_300_K_per_cm3": 3.6e+21, "conduction_bottom_at": "X", "distance_to_the_next_conduction_band_of_its_spin_eV": 0.0, "distance_to_the_conduction_bottom_of_the_other_spin_eV": 2.33, "hole_mass_mₑ": 4.5, "hole_density_of_states_mass_mₑ": 14, "effective_density_of_valence_states_at_300_K_per_cm3": 1.4e+21, "valence_top_at": "L", "distance_to_the_next_valence_band_of_its_spin_eV": 0.0, "distance_to_the_valence_top_of_the_other_spin_eV": 1.02}, "structure": {"cell": {"a": 8.872}, "sites": [["Rb", "8c", 0.25, 0.25, 0.25], ["K", "4a", 0, 0, 0], ["Fe", "4b", 0.5, 0.5, 0.5], ["F", "24e", 0.2814, 0, 0]], "relaxed_in": "r²SCAN+U (U = 2.5 eV on Fe)", "starting_structure": "a measured one from the Crystallography Open Database"}, "ground_state": {"method": "r²SCAN+U", "program": "dft", "energy_above_hull_meV_per_atom": 0, "magnetic_order": "ferromagnetic", "kind_of_order_is_decided_in_this_method": false}, "notes_on_the_results": {"notes": ["Two bands of one spin meet at the valence top.", "The remaining notes are on the crystal's structure and ground state.", "The magnetic order is undecided, since the lowest states are too close to rank with confidence.", "The gap depends on the order: in r²SCAN+U and on the same k-points, another state, with opposed spins and no net moment, has a gap that is 0.12 eV wider."], "on_the_method": {"known_error": "We have no test on magnets or on bands as narrow as its electrons' and holes', whose masses depend strongly on the functional and the U, and whose real carriers often hop as small polarons."}}, "run_times": {"this_property": ["r²SCAN+U single point with band energies, 2 runs (10 atoms, 6×6×6 k-mesh, spin-polarised): 8 s (bands at 1 k-point) and 12 s (bands at 20 k-points) on 4 vCPUs (AMD EPYC).", "r²SCAN+U single point with band energies, 4 runs (10 atoms, 6×6×6 k-mesh, spin-polarised): from 9 s (bands at 74 k-points) to 25 s (bands at 320 k-points) on 16 vCPUs (AMD EPYC), summing to 71 s.", "BoltzTraP2, band interpolation and Boltzmann transport (10 atoms, 5 bands, 178 irreducible k-points): 6 s on 4 vCPUs (Intel Xeon).", "Together these used 21 vCPU-minutes."]}}